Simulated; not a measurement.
{"formula": "Rb3Nd2SmTe6", "space_group": "C2/m", "property": "refractive index and optical absorption", "method": {"name": "r²SCAN+rVV10 by independent particles, moved to HSE06's gap, without excitons, local fields, phonons or spin–orbit coupling", "program": "our DFT code", "known_error": "We have no test with 4f electrons held in the core, and in our tests on 54 other crystals with direct gaps over 1.2 eV, it missed the refractive index measured below the gap by 3% on average."}, "notes": ["If p, d or f levels of Te form a band edge, spin–orbit coupling mixes them, which can brighten a weak or forbidden transition, though not one that parity forbids, and can shrink the spread between polarisations. The 4f electrons of Nd and Sm are held in the core, so every transition from or to them is missing, and the real crystal can absorb light below these onsets.", "The onsets share the error of HSE06's gap. In our tests on six semiconductors with 4f electrons in the core, HSE06's gap was narrower than the measured one, mostly an edge of absorption, by 0.35 eV on average and by up to 0.6.", "Coordinates of k are in the reciprocal axes of the conventional cell.", "The remaining notes are on the crystal's structure and ground state.", "Nd and Sm are calculated as trivalent, with their 4f electrons held in the core, so those moments and levels are left out. Their PAW files are pslibrary's, regenerated with an added f projector that was set by agreement with VASP.", "Sm's empty 4f level may really lie below the conduction band, and narrow the gap.", "The gap in r²SCAN+rVV10 is typically 20 to 30% too narrow, by our tests.", "With spin–orbit coupling a gap in r²SCAN+rVV10 is usually too narrow, so it needn't be nearer the real one than the gap without.", "The ground state's values with spin–orbit coupling are our DFT code's without it, plus the changes that VASP finds in r²SCAN, since our DFT code can't add it with our PAW files that hold 4f electrons in the core."], "caution": "Some of these results are doubtful; see the notes after them.", "values": {"refractive_index_at_long_wavelengths": 2.48, "electronic_permittivity": 6.16, "refractive_index_at_589_nm": 2.81, "refractive_index_at_589_nm_by_polarisation": {"perpendicular to the ab plane": 2.6, "along b": 2.92, "along a": 2.92}, "birefringence_at_long_wavelengths": 0.168, "birefringence_at_589_nm": 0.318, "abbe_number": null, "onset_of_direct_absorption_at_1_per_μm_eV": 2.66, "onset_above_band_gap_eV": 0.76, "onset_of_direct_absorption_at_10_per_μm_eV": 2.79, "direct_absorption_at_589_nm_per_μm": 0, "efficiency_of_an_ideal_solar_cell_0.5_μm_thick_by_direct_absorption_percent": 6.4}, "structure": {"cell": {"a": 7.951, "b": 13.772, "c": 8.854, "beta": 107.42}, "sites": [["Rb", "2a", 0, 0, 0], ["Rb", "4g", 0, 0.3324, 0], ["Nd", "4h", 0, 0.1665, 0.5], ["Sm", "2d", 0, 0.5, 0.5], ["Te", "4i", 0.2389, 0, 0.7076], ["Te", "8j", 0.2342, 0.3348, 0.7072]], "relaxed_in": "r²SCAN+rVV10", "starting_structure": "a calculated one from the Alexandria database"}, "ground_state": {"method": "r²SCAN+rVV10", "program": "our DFT code", "energy_above_hull_meV_per_atom": 0, "magnetic_order_without_4f_moments": "none"}, "notes_on_the_results": {"notes": ["Every transition is moved up by 0.41 eV, which makes the least direct gap 2.48 eV, as in HSE06. The band gap in HSE06 is 1.90 eV, and without phonons nothing is absorbed between the two.", "The transition across r²SCAN+rVV10's least direct gap, at a point near k = (0, 0.84, 0), is forbidden or nearly so: its Kane energy 2|p|²/m is under 0.01 eV. The first transition at that point whose mean Kane energy is 1 eV or more lies 0.38 eV higher.", "Some polarisation reaches 1 per μm at 2.66 eV, and at 2.76 eV all of them do, a spread of 0.10 eV. The first polarisation lies along a and the last perpendicular to the ab plane, 90° apart.", "Up to 9 eV, the mean ε₂, smoothed by 0.1 eV, has peaks of 11 at 3.1 eV and 8.7 at 5.2 eV.", "The mean index rises by 0.4806 from 656 to 486 nm, for an Abbe number of 3.8, which doesn't count, since the crystal absorbs at or near those wavelengths.", "Sunlight (AM1.5G) offers 16.9 mA/cm² above the band gap of 1.90 eV, of which a film 500 nm thick on a mirror, with no reflection at its front, absorbs 4.4 by direct transitions. With only the radiative loss of a perfect absorber with that gap, a film's efficiency would be 6.4%. With so indirect a gap a real film also absorbs with a phonon's help, as silicon does, and could be far more efficient.", "Spin–orbit coupling, which is left out, narrows the least direct gap by an estimated 0.12 eV, and may move the onsets by as much.", "The remaining notes are on the crystal's structure and ground state.", "The ground state's band edges weren't searched for again with spin–orbit coupling, so its gap with that may be too wide."]}, "run_times": {"this_property": ["Our DFT code, HSE06 single point with band energies (12 atoms, 3×3×3 k-mesh, bands at 7 k-points): 5.3 min on 16 vCPUs (Intel Xeon).", "Our DFT code, r²SCAN+rVV10 single point with independent-particle optics (12 atoms, 36 k-points, 171 bands, k·p interpolation between the k-points): 3.9 min on 4 vCPUs (Intel Xeon).", "Our DFT code, r²SCAN+rVV10 single point with independent-particle optics (12 atoms, 36 k-points, 1 k-point for the optics, 41 empty bands): 84 s on 4 vCPUs (Intel Xeon).", "Together these used 1.8 vCPU-hours."]}}